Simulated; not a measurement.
{"formula": "Ca3Cr2O7", "space_group": "I4/mmm", "property": "altermagnetism and spin splitting", "method": {"name": "r²SCAN+U (U = 1 eV on Cr)", "program": "dft", "known_error": "Its classing of a given order agreed with a second analysis for all 137 antiferromagnets in our tests, so it is as sure as the calculated order and structure."}, "notes": ["These values belong to the calculated collinear order, which may well not be the real one, and another order would have others.", "The remaining notes are on the crystal's structure and ground state.", "r²SCAN+U can choose the wrong magnetic order, or give one to a crystal that really has none."], "caution": "Some of these results are doubtful; see the notes after them.", "structure": {"cell": {"a": 3.781, "c": 18.906}, "sites": [["Ca", "2a", 0, 0, 0], ["Ca", "4e", 0, 0, 0.1821], ["Cr", "4e", 0, 0, 0.401], ["O", "2b", 0, 0, 0.5], ["O", "4e", 0, 0, 0.3024], ["O", "8g", 0, 0.5, 0.0973]], "relaxed_in": "r²SCAN+U (U = 1 eV on Cr)", "starting_structure": "a guess, made by putting other elements into a known structure and scaling its cell"}, "values": {"is_altermagnet": false, "largest_spin_moment_within_a_sphere_μB": 1.61}, "ground_state": {"method": "r²SCAN+U", "program": "dft", "energy_above_hull_meV_per_atom": 56, "magnetic_order": "antiferromagnetic", "kind_of_order_is_decided_in_this_method": false}, "notes_on_the_results": {"notes": ["In the calculated order, spins are parallel out to 3.74 Å, and opposed in all of the Cr–Cr pairs at 3.78 Å and in all at 5.32 Å. The real crystal's pattern can be another.", "It isn't an altermagnet, since a translation takes one spin's atoms to the other's, which makes the two spins' bands the same at every k-point. It isn't ranked against other sorts of order, since a lower state was reached in which they weren't tried.", "The remaining notes are on the crystal's structure and ground state.", "Another structure of this formula, one from Alexandria in space group Cmc2_1, lies 21 meV per atom below the crystal.", "The magnetic order is undecided, since a last start reached a state below the one that is given, and no other orders were tried there.", "Relaxed from bonds that are long and short in turn from ion to ion, which the starting structure's symmetry forbids, the crystal reaches a state with parallel spins that lies 61 meV per Cr below the state that is given, with a gap of about 0.5 eV. That shifts atoms by up to 0.36 Å, and the gain includes any tilts or other moves that come with it. So it would distort, and the values are the undistorted crystal's.", "In our tests on oxides of tetravalent or pentavalent Cr, so narrow a gap in r²SCAN with a U was typically a quarter of HSE06's. So it may be several times too narrow, though the only one that we could set against measurement was too wide."]}}